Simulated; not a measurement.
{"formula": "CsAg5Te3", "space_group": "P4_2/mnm", "property": "an insulator's band gap by Slater's half-occupation idea, a semilocal stand-in for GW", "method": {"name": "the DFT-1/2 method, starting from the crystal as relaxed in r²SCAN+rVV10", "program": "VASP 6.6.1; Quantum ESPRESSO 7.5 for the free atoms' tabulated potentials", "run_in": "PBEsol-1/2", "in_general": "Ferreira, Marques and Teles's method (2008) adds to PBEsol the change in an atom's potential on losing half an electron, cut off to give the widest gap. It is self-consistent, without spin–orbit coupling. Against Tran and Blaha's measured gaps (2017), ours average 0.3 eV too wide for 32 semiconductors (at worst 1.0), and too narrow for five wide-gap oxides (0.5), seven wide-gap halides (1.0), and copper(I) oxide and halides (0.9). Quantum ESPRESSO's atomic code gives that change in the potential, and VASP the levels. Our own scripts trim the change, add it to the PAW data, choose the shells and radii, and find the band edges.", "caveats": ["Its base functional and its rule for d shells were kept here partly because the alternatives overshot measured gaps further, and this crystal may have been among those compared."]}, "values": {"band_gap_in_PBEsol-1/2_in_eV": 0.63, "excess_of_the_least_direct_gap_over_the_band_gap_in_PBEsol-1/2_in_eV": 0}, "structure": {"cell": {"a": 14.619, "c": 4.547}, "sites": [["Cs", "4f", 0.1114, 0.1114, 0], ["Ag", "4g", 0.1802, 0.8198, 0], ["Ag", "8i", 0.0143, 0.3977, 0], ["Ag", "8i", 0.211, 0.415, 0], ["Te", "4f", 0.3998, 0.3998, 0], ["Te", "8i", 0.1765, 0.6146, 0]], "relaxed_in": "r²SCAN+rVV10", "starting_structure": "a measured one from the Crystallography Open Database"}, "notes_on_the_results": {"notes": ["Band gap in PBEsol-1/2, by VASP, on the structure that r²SCAN+rVV10 gave: 0.63 eV, direct, at Γ.", "In plain PBEsol, the valence top's projection on the atoms' orbitals is 57% Te p and 33% Ag d. Half an electron was taken from each of Te 5p and Ag 4d.", "The radii were scanned on a coarser k-mesh, where plain PBEsol gives a gap of 0.11 eV. Each shell was scanned with the other kept shells corrected. With Te 5p's potential cut off at 1.95, 2.28 and 2.67 Å, the gap is 0.56, 0.63 and 0.56 eV, against 0.10 without it, so 2.29 Å was taken, at the peak of a curve through those. With Ag 4d's potential cut off at 1.06, 1.24 and 1.45 Å, the gap is 0.61, 0.63 and 0.61 eV, against 0.32 without it, so 1.24 Å was taken.", "With the correction, the projection is 68% Te p and 29% Ag d at the valence top, and 44% Te p, 16% Ag d, 14% Ag s and 14% Te s at the conduction bottom.", "Band gap in r²SCAN+rVV10 itself, by our DFT code in the ground state: 0.17 eV, direct, at Γ."]}, "run_times": {"this_calculation": ["VASP, PBEsol-1/2 ground state and band-edge search, with the coarser runs that choose the correction (36 atoms, 20 k-points): 2.1 h on 16 vCPUs (Intel Xeon)."]}}